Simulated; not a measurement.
{"formula": "KNa3Al4Ge4O16", "space_group": "P2_1", "property": "electric field gradients and quadrupole couplings", "method": {"name": "r²SCAN", "program": "dft", "known_error": "In our tests on 74 crystals, 83 quadrupole couplings of various elements lay typically 10% from the measured ones, and within 25% four times in five, though small ones can be far off."}, "notes": ["The gradients are for atoms at rest. Vzz is the tensor's principal value of largest size. A coupling is the size of eQVzz/h, for the isotope's tabulated quadrupole moment Q (Stone, IAEA, INDC(NDS)-0833, 2021). A site's number counts its element's sites in the structure's order.", "The remaining notes are on the crystal's structure and ground state.", "The gap in r²SCAN is typically 20 to 30% too narrow, by our tests."], "caution": "Some of these results are doubtful; see the notes after them.", "structure": {"cell": {"a": 9.999, "b": 8.589, "c": 10.191, "beta": 118.79}, "sites": [["K", "2a", 0.0157, -0.0009, 0.0093], ["Na", "2a", 0.0104, 0.5028, 0.4345], ["Na", "2a", 0.4294, 0.0009, 0.4536], ["Na", "2a", 0.4345, 0.5024, 0.0026], ["Al", "2a", 0.0898, 0.8146, 0.3452], ["Al", "2a", 0.2477, 0.8105, 0.9027], ["Al", "2a", 0.318, 0.3208, 0.2384], ["Al", "2a", 0.3517, 0.3121, 0.6639], ["Ge", "2a", 0.0893, 0.1901, 0.344], ["Ge", "2a", 0.2467, 0.1941, 0.901], ["Ge", "2a", 0.3182, 0.6828, 0.2402], ["Ge", "2a", 0.352, 0.693, 0.6654], ["O", "2a", 0.0204, 0.0029, 0.3437], ["O", "2a", 0.0539, 0.819, 0.7712], ["O", "2a", 0.0541, 0.1847, 0.7694], ["O", "2a", 0.1666, 0.2676, 0.5239], ["O", "2a", 0.1674, 0.7351, 0.525], ["O", "2a", 0.2242, 0.1743, 0.2821], ["O", "2a", 0.2244, 0.8303, 0.2817], ["O", "2a", 0.262, 0.3113, 0.0473], ["O", "2a", 0.2579, 0.5019, 0.2691], ["O", "2a", 0.2655, 0.6928, 0.0502], ["O", "2a", 0.3089, 0.0032, 0.957], ["O", "2a", 0.3615, 0.2837, 0.8384], ["O", "2a", 0.3622, 0.7197, 0.8395], ["O", "2a", 0.4026, 0.5031, 0.6494], ["O", "2a", 0.4838, 0.8129, 0.6487], ["O", "2a", 0.485, 0.1954, 0.6446]], "relaxed_in": "r²SCAN", "starting_structure": "a measured one from the Crystallography Open Database"}, "values": {"sites": {"K": {"Vzz_1e21_V_per_m2": -2.52, "asymmetry": 0.45, "isotope": "39K", "quadrupole_coupling_size_MHz": 3.68, "highest_NQR_line_MHz": 1.9}, "Na1": {"Vzz_1e21_V_per_m2": 1.39, "asymmetry": 0.18, "isotope": "23Na", "quadrupole_coupling_size_MHz": 3.51, "highest_NQR_line_MHz": 1.76}, "Na2": {"Vzz_1e21_V_per_m2": 0.44, "asymmetry": 0.98, "isotope": "23Na", "quadrupole_coupling_size_MHz": 1.1, "highest_NQR_line_MHz": 0.631}, "Na3": {"Vzz_1e21_V_per_m2": 0.94, "asymmetry": 0.07, "isotope": "23Na", "quadrupole_coupling_size_MHz": 2.37, "highest_NQR_line_MHz": 1.19}, "Al1": {"Vzz_1e21_V_per_m2": 0.42, "asymmetry": 0.23, "Vzz_axis": "at 81° to its shortest bond (to O)", "isotope": "27Al", "quadrupole_coupling_size_MHz": 1.48, "highest_NQR_line_MHz": 0.438}, "Al2": {"Vzz_1e21_V_per_m2": 0.45, "asymmetry": 0.95, "Vzz_axis": "at 35° to its shortest bond (to O)", "isotope": "27Al", "quadrupole_coupling_size_MHz": 1.6, "highest_NQR_line_MHz": 0.427}, "Al3": {"Vzz_1e21_V_per_m2": -0.55, "asymmetry": 0.47, "Vzz_axis": "at 27° to its shortest bond (to O)", "isotope": "27Al", "quadrupole_coupling_size_MHz": 1.95, "highest_NQR_line_MHz": 0.561}, "Al4": {"Vzz_1e21_V_per_m2": -0.35, "asymmetry": 0.29, "Vzz_axis": "at 37° to its shortest bond (to O)", "isotope": "27Al", "quadrupole_coupling_size_MHz": 1.24, "highest_NQR_line_MHz": 0.365}, "Ge1": {"Vzz_1e21_V_per_m2": 1.34, "asymmetry": 0.07, "isotope": "73Ge", "quadrupole_coupling_size_MHz": 6.35, "highest_NQR_line_MHz": 1.06}, "Ge2": {"Vzz_1e21_V_per_m2": -1.56, "asymmetry": 0.93, "isotope": "73Ge", "quadrupole_coupling_size_MHz": 7.39, "highest_NQR_line_MHz": 1.14}, "Ge3": {"Vzz_1e21_V_per_m2": 1.49, "asymmetry": 0.43, "isotope": "73Ge", "quadrupole_coupling_size_MHz": 7.08, "highest_NQR_line_MHz": 1.16}, "Ge4": {"Vzz_1e21_V_per_m2": -0.79, "asymmetry": 0.72, "isotope": "73Ge", "quadrupole_coupling_size_MHz": 3.74, "highest_NQR_line_MHz": 0.596}, "O1": {"Vzz_1e21_V_per_m2": 9.22, "asymmetry": 0.1, "isotope": "17O", "quadrupole_coupling_size_MHz": 5.7, "highest_NQR_line_MHz": 1.71}, "O2": {"Vzz_1e21_V_per_m2": 9.45, "asymmetry": 0.12, "isotope": "17O", "quadrupole_coupling_size_MHz": 5.85, "highest_NQR_line_MHz": 1.75}, "O3": {"Vzz_1e21_V_per_m2": 9.19, "asymmetry": 0.13, "isotope": "17O", "quadrupole_coupling_size_MHz": 5.69, "highest_NQR_line_MHz": 1.7}, "O4": {"Vzz_1e21_V_per_m2": 9.1, "asymmetry": 0.15, "isotope": "17O", "quadrupole_coupling_size_MHz": 5.64, "highest_NQR_line_MHz": 1.68}, "O5": {"Vzz_1e21_V_per_m2": 9.08, "asymmetry": 0.15, "isotope": "17O", "quadrupole_coupling_size_MHz": 5.62, "highest_NQR_line_MHz": 1.68}, "O6": {"Vzz_1e21_V_per_m2": 9.19, "asymmetry": 0.1, "isotope": "17O", "quadrupole_coupling_size_MHz": 5.69, "highest_NQR_line_MHz": 1.7}, "O7": {"Vzz_1e21_V_per_m2": 9.03, "asymmetry": 0.14, "isotope": "17O", "quadrupole_coupling_size_MHz": 5.59, "highest_NQR_line_MHz": 1.67}, "O8": {"Vzz_1e21_V_per_m2": 9.18, "asymmetry": 0.12, "isotope": "17O", "quadrupole_coupling_size_MHz": 5.68, "highest_NQR_line_MHz": 1.7}, "O9": {"Vzz_1e21_V_per_m2": 8.98, "asymmetry": 0.25, "isotope": "17O", "quadrupole_coupling_size_MHz": 5.56, "highest_NQR_line_MHz": 1.65}, "O10": {"Vzz_1e21_V_per_m2": 9.05, "asymmetry": 0.1, "isotope": "17O", "quadrupole_coupling_size_MHz": 5.6, "highest_NQR_line_MHz": 1.68}, "O11": {"Vzz_1e21_V_per_m2": 9.59, "asymmetry": 0.04, "isotope": "17O", "quadrupole_coupling_size_MHz": 5.93, "highest_NQR_line_MHz": 1.78}, "O12": {"Vzz_1e21_V_per_m2": 9.33, "asymmetry": 0.16, "isotope": "17O", "quadrupole_coupling_size_MHz": 5.77, "highest_NQR_line_MHz": 1.72}, "O13": {"Vzz_1e21_V_per_m2": 9.02, "asymmetry": 0.18, "isotope": "17O", "quadrupole_coupling_size_MHz": 5.58, "highest_NQR_line_MHz": 1.66}, "O14": {"Vzz_1e21_V_per_m2": 9.18, "asymmetry": 0.29, "isotope": "17O", "quadrupole_coupling_size_MHz": 5.69, "highest_NQR_line_MHz": 1.68}, "O15": {"Vzz_1e21_V_per_m2": 8.79, "asymmetry": 0.35, "isotope": "17O", "quadrupole_coupling_size_MHz": 5.44, "highest_NQR_line_MHz": 1.59}, "O16": {"Vzz_1e21_V_per_m2": 9.27, "asymmetry": 0.32, "isotope": "17O", "quadrupole_coupling_size_MHz": 5.74, "highest_NQR_line_MHz": 1.69}}}, "ground_state": {"method": "r²SCAN", "program": "dft", "energy_above_hull_meV_per_atom": 3, "magnetic_order": "none"}, "notes_on_the_results": {"notes": ["By Löwdin's projections, Al1's p orbital along the axis of Vzz holds 0.40 electrons, and the two across it 0.41 each on average; Al2's p orbital along the axis of Vzz holds 0.39 electrons, and the two across it 0.42 each on average; Al3's p orbital along the axis of Vzz holds 0.42 electrons, and the two across it 0.40 each on average. These counts move charge from anions to cations, so they compare only between sites with like neighbours, and to about 0.03 electron. In our tests an imbalance of under 0.2 electron followed the gradient poorly.", "Where the asymmetry is near 1, Vzz's sign and axis say little."]}, "run_times": {"this_property": ["r²SCAN single point with electric field gradients (56 atoms, 60 k-points): 54 s on 16 vCPUs (AMD EPYC).", "r²SCAN single point (56 atoms, 60 k-points): 77 s on 16 vCPUs (AMD EPYC).", "Together these used 35 vCPU-minutes."]}}